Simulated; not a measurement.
{"formula": "InTi4Se8", "space_group": "F-43m", "property": "orbital make-up of the electronic states", "method": {"name": "r²SCAN, with Löwdin's projections of the states", "program": "our DFT code", "known_error": "In our tests on 61 crystals, our DFT code and VASP agreed within 0.05 eV on a centre and 1 point on a share nine times in ten, but another choice of orbitals often changes a share by 10 to 60% of itself, and typically moves a centre by 0.1 eV, or by 0.3 for an early metal's d and 0.7 for a metal's p."}, "notes": ["Our DFT code projects the states on free atoms' orbitals, made orthogonal by Löwdin's method, and our own script averages over energy, so counts and shares are approximate.", "A shell's centre is the mean energy of the middle 80% of its filled states, over all its element's atoms, and its marks are the means around their 10% and 90% points. Its count includes its share of the bonds, so a formally empty shell has one too.", "Energies are from the valence-band top, and states are counted down to −17 eV. A shell may have gaps between its marks, so its centre is a mean and needn't be a level. Weight in a distant band can pull a mark far out, and the centre too.", "The shares of the highest filled and the lowest empty state are means over any states that are degenerate with them. Those within 0.3 eV can differ, since a flatter band nearby can outweigh that state.", "The rest of the states lies in shells that aren't named, such as most elements' outer s, or in no orbital, as between the atoms. Most metals' empty p shells aren't projected on, so their neighbours' counts and shares take in part of that weight.", "These states are calculated without spin–orbit coupling, which would split In 5p and Se 4p.", "The remaining notes are on the crystal's structure and ground state.", "r²SCAN can choose the wrong magnetic order, or give one to a crystal that really has none."], "caution": "The crystal's structure or ground state is in some doubt; see the notes after the results.", "structure": {"cell": {"a": 10.669}, "sites": [["In", "4a", 0, 0, 0], ["Ti", "16e", 0.3904, 0.3904, 0.3904], ["Se", "16e", 0.1392, 0.1392, 0.1392], ["Se", "16e", 0.6249, 0.6249, 0.6249]], "relaxed_in": "r²SCAN", "starting_structure": "a calculated one from the Alexandria database"}, "values": {"filled_shells": {"In 5s": {"electrons_per_atom": 1.0, "centre_eV": -6.93, "lower_mark_eV": -13.7, "upper_mark_eV": -3.2}, "In 5p": {"electrons_per_atom": 1.5, "centre_eV": null, "lower_mark_eV": null, "upper_mark_eV": -1.9}, "Ti 3d": {"electrons_per_atom": 2.7, "centre_eV": -2.51, "lower_mark_eV": -6.5, "upper_mark_eV": -0.2}, "Se 4p": {"electrons_per_atom": 4.6, "centre_eV": -3.23, "lower_mark_eV": -5.0, "upper_mark_eV": -1.7}}, "shares_within_0.3_eV_of_the_valence_band_top_percent": {"Ti 3d": 85, "Se 4p": 11, "the rest": 3}, "shares_within_0.3_eV_of_the_conduction_band_bottom_percent": {"Ti 3d": 88, "Se 4p": 8, "In 5p": 1, "In 5s": 1, "the rest": 3}, "shares_of_the_highest_filled_state_percent": {"Ti 3d": 80, "Se 4p": 18, "the rest": 2}, "shares_of_the_lowest_empty_state_percent": {"Ti 3d": 86, "Se 4p": 6, "In 5p": 3, "In 5s": 1, "the rest": 5}}, "ground_state": {"method": "r²SCAN", "program": "our DFT code", "energy_above_hull_meV_per_atom": 6, "magnetic_order": "antiferromagnetic"}, "notes_on_the_results": {"notes": ["Part of In 5p lies far down, among the s bands, which pull its lower mark down to −13.5 eV, and can pull its centre too, which comes out at −6.46 eV, so neither is given as a value.", "The remaining notes are on the crystal's structure and ground state.", "Calculated moments can open a gap as narrow as this crystal's in one that is really a metal, as r²SCAN's do in TaSe₂, though a real gap may also be wider."]}, "run_times": {"this_property": ["Our DFT code, r²SCAN single point with density of states (26 atoms, 48 k-points, 384-point k-mesh for the density of states, spin-polarised): 4.0 min on 16 vCPUs (Intel Xeon)."]}}